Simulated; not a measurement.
{"fragment": "CH2", "formula": "CH2", "covered_by": "CH3*, 8 in the cell, or 6.8 a nm²", "face": "CoSi(100)", "about": "Part of a network of reactions for the thermal atomic layer deposition of CoSi on itself. The slab was cut from the crystal at rev-vdW-DF2's lattice (a = 4.419 Å), and is 7.5 Å thick, with its lowest 50% of atoms held and Co and Si outermost. In rev-vdW-DF2 it had the lowest surface energy, by only 1 to 3%, of 29 endings of 6 low-index faces that aren't polar, each in its smallest cell, at chemical potentials midway between those of the film's equilibria with its two neighbouring solids. In rev-vdW-DF2's tests of this slab with Cl, CO and an adatom, a finer k-mesh than the energies' moved an energy of adsorption by up to 0.008 eV (0.5%), a wider cell (where the site was the same) by 0.005 eV (0.3%), and more held layers by 0.01 eV (0.7%), where the percentages are of those energies' mean size. The clean slab has no moment in rev-vdW-DF2, but r²SCAN+rVV10 has a magnetic state that is 20 meV an atom lower, which isn't used.", "method": "Plane-wave PAW DFT in our DFT code. rev-vdW-DF2 made the structures and vibrations, from starts that learned potentials proposed, and r²SCAN+rVV10, optB88-vdW and RPBE are single points on those structures. optB88-vdW is close kin to rev-vdW-DF2, so their agreement shows little. RPBE has no dispersion, so it binds large fragments too weakly, to the slab and to each other. A star marks what is adsorbed. Energies are electronic, with no zero-point energy unless they say so. PET-MAD ran with D3 dispersion. The slab is Co48Si48, with its lowest 48 atoms held, in a cell of 1.17 nm² by 25 Å, with a dipole correction. Its k-mesh is 2×2 shifted for structures and 3×3 for energies, which are extrapolated from a Gaussian smearing of 0.2 eV. Each energy had a search for lower electronic states. rev-vdW-DF2's also tested for a magnet, and the other methods have spin only where it found one. In a bond or a structure the slab's atoms are marked (s) and the layer's (l), and z is from the slab's highest atom under the layer alone. Atoms count as bonded within 1.22 times the sum of their covalent radii plus 0.1 Å, and hollows of different stacking aren't told apart. Wavenumbers are with the slab held still, so by the reduced mass the stretch of a bond to one of its atoms is too low, by up to about half where that atom is much the lighter. The layer is held still too, so the stretch of a heavy atom's bond to one of its light atoms can be several times too low. The layer's copies are spectators, and whatever the equation names is added to them. Every structure has that same count, which stay whole on the slab but are arranged anew, and its energy is taken against the layer alone, as its own search arranged it, which needn't be the lowest way. What is added can squeeze the spectators into the rest of a small cell, which can cost more than on a wide face at this coverage. Only a metal atom that is added, bare or in a complex, may bond to spectators, and not if one of its ligands is their like. Any other bond to one counts as another species, and so as another step. Whether such a layer would form, or last at a process's temperature, isn't tested here.", "the_layer_alone_in_rev-vdW-DF2": {"copies_by_their_bonds": {"C to 1 Co and 1 Si; H to 1 Co": 4, "C to 1 Co": 2, "C to 1 Si": 2}}, "known_errors": ["Against 9 binding energies of H, O and small molecules on Ru, Rh and Ir, derived from measurements, the mean absolute error was 0.33 eV (29% of the mean size) in rev-vdW-DF2, 0.49 (43%) in r²SCAN+rVV10, 0.33 (29%) in optB88-vdW and 0.29 (25%) in RPBE. In rev-vdW-DF2, all of them were too strong. RPBE's error is mostly that of NH₃ and two alkanes, which it binds too weakly or not at all. In rev-vdW-DF2, 7 differences between them of over 0.2 eV (0.61 on average) were 25% off, and 100% had the right sign. So rev-vdW-DF2 missed our pass mark (0.2 eV and 25%, with differences under 50% off and 85% right in sign). Trends between faces are barely tested. No measured case had a halogen, a precursor or a large ligand, or was on Mo or a compound.", "That check is of clean faces. Among spectators only two values were checked, water's binding among O on Ru and CO's barrier to burning among O on Rh (with 0.44 of a layer, against the measured 0.5), and the mean absolute error was 0.18 eV (20% of the mean size) in rev-vdW-DF2, 0.33 (37%) in r²SCAN+rVV10, 0.18 (21%) in optB88-vdW and 0.27 (30%) in RPBE. These are too few for a pass.", "A lower arrangement may exist. A fragment that is no step's reactant has seldom had such a start.", "Of 161 random states and tops on covered faces, a search twice as long from another seed found one lower by over 0.1 eV for 29 (18%), by 1.12 eV at most, and only a higher one for 25. It found one for 1 of the 2 that had none.", "In 14 random cases with no spin in the narrower cells, VASP's r²SCAN+rVV10 gave the saddles' heights over their two ends within 0.008 eV of this program's on average (1.0% of their mean size), and 0.04 eV at worst."], "search": "The learned potential PET-MAD relaxed 68 starts, and then 32 changes to the lowest. Some were set aside, as a spectator broke up (14 starts); it bonded to a spectator (2 starts). Another learned potential relaxed the lowest again. DFT relaxed 5 of the proposed structures.", "reaction": "CH4(g) → CH2* + H2(g)", "its_energy_eV": {"covered": {"rev-vdW-DF2": 1.52, "r²SCAN+rVV10": 1.68, "optB88-vdW": 1.44, "RPBE": 2.07, "range": "0.63 eV, 38% of their mean size (0.24 eV without RPBE)", "signs": "agree"}, "clean": {"rev-vdW-DF2": 0.84, "r²SCAN+rVV10": 0.89, "optB88-vdW": 0.83, "RPBE": 1.21}}, "rise_from_the_clean_face_eV": {"rev-vdW-DF2": 0.68, "r²SCAN+rVV10": 0.79, "optB88-vdW": 0.61, "RPBE": 0.86, "range": "0.25 eV, 34% of their mean size (0.18 eV without RPBE)", "signs": "agree"}, "in_rev-vdW-DF2": {"bonded": "C to 1 Co and 1 Si", "bonded_on_the_clean_face": "C to 1 Co and 1 Si", "bonds_to_the_slab_Å": {"C1–Si(s)": [1.84], "C1–Co(s)": [1.96]}, "own_bonds_Å": {"C1–H2": 1.1, "C1–H3": 1.1}, "bader_charge_e": -0.92, "bader_charges_e": {"C1": -0.96, "H2": 0.02, "H3": 0.02}, "work_function_eV": {"the_layer_alone": 4.32, "with_it": 4.54}, "wavenumbers_cm-1": "156 429 605 646 721 741 1306 2945 3031", "to_the_nearest_spectators_Å": ["H3–H(l) 2.15", "H2–H(l) 2.20", "H3–H(l) 3.13"], "structure_Å": "C1 0.00 0.00 1.21; H2 -0.34 -0.88 1.77; H3 0.44 0.78 1.84; Si(s) -1.14 0.61 -0.11; Co(s) 1.20 -0.47 -0.28; H(l) -0.89 2.44 2.08; H(l) 0.69 -2.82 1.94; H(l) 0.70 3.90 1.90"}, "run_times": ["a search for a fragment's layers with the learned potential PET-MAD (168 atoms): 8,293 s on 16 vCPUs (AMD EPYC).", "anneals by molecular dynamics, and relaxations with a learned potential, and not DFT (128 atoms): 125 s on one shared H100.", "relaxations with a learned potential, and not DFT, 2 runs (128 to 131 atoms): 1 to 2 s each on one shared H100.", "rev-vdW-DF2 relaxation of a slab in our DFT code, 10 runs (128 to 131 atoms): 99 to 670 s each on 16 vCPUs (AMD EPYC, Intel Xeon).", "rev-vdW-DF2 single point on a slab in our DFT code, with a search for lower electronic states, 3 runs (128 to 131 atoms): 27 to 776 s each on 16 vCPUs (AMD EPYC, Intel Xeon).", "a search for a fragment's poses with the learned potential PET-MAD (99 atoms): 160 s on 16 vCPUs (AMD EPYC).", "a search for a fragment's poses among spectators with the learned potential PET-MAD (131 atoms): 726 s on 16 vCPUs (Intel Xeon).", "r²SCAN+rVV10 single point on a slab in our DFT code, with a search for lower electronic states, 2 runs (128 to 131 atoms): 147 to 182 s each on 16 vCPUs (AMD EPYC).", "optB88-vdW single point on a slab in our DFT code, with a search for lower electronic states, 2 runs (128 to 131 atoms): 59 to 195 s each on 16 vCPUs (AMD EPYC, Intel Xeon).", "RPBE single point on a slab in our DFT code, with a search for lower electronic states, 2 runs (128 to 131 atoms): 61 to 68 s each on 16 vCPUs (AMD EPYC, Intel Xeon).", "rev-vdW-DF2 force constants of an adsorbate by finite differences in our DFT code (131 atoms): 333 s on 16 vCPUs (AMD EPYC)."]}